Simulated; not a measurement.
{"formula": "La4As2TeS", "space_group": "Imma", "property": "optical response and colour of a metal", "method": {"name": "r²SCAN+rVV10", "program": "dft", "known_error": "In our tests on 21 metals, its reflectance near 633 nm missed the measured one by 4 percentage points in the median, but by 19 to 28 in copper, TiN and AuAl₂, and in an earlier test by 38 in VN."}, "notes": ["The spectrum is that of independent particles, without local fields or spin–orbit coupling. The free electrons' damping isn't calculated, but taken as 0.1 eV. The transitions between bands are smeared by 0.1 eV, and their lifetimes, which would smooth peaks and dips, are left out.", "A reflectance is a flat surface's at normal incidence, and the colour is that of its mirror reflection in daylight. They and ε are means over polarisations. The film is free-standing and has that mean ε, and the sunlight is AM1.5G. The sphere is far smaller than the wavelength, and a value for a range is a mean over photon energy.", "r²SCAN+rVV10 misplaces the f levels of La, so the transitions from or to them are unreliable.", "The lowest plasmon is taken as the first energy at which ε₁ rises through zero with an ε₂ under 2, or under 5 if that zero is sharp. The strongest peak of energy loss can lie far higher."], "values": {"unscreened_plasma_energy_of_free_electrons_eV": 3.5, "least_unscreened_plasma_energy_over_polarisations_eV": 3.43, "polarisation_of_plasmon_and_onset": "none, as they are those of the mean ε", "lowest_plasmon_eV": 1.43, "interband_onset_eV": null, "width_of_clear_window_above_plasmon_eV": 0.42, "reflectance_percent": {"450 nm": 27, "550 nm": 27, "633 nm": 19, "650 nm": 18}, "permittivity_at_633_nm": {"ε1": 6.3, "ε2": 1.5}, "interband_ε2": {"0.5 eV": 8.0, "0.75 eV": 3.6, "1 eV": 1.6, "1.25 eV": 0.81, "1.5 eV": 0.56, "2 eV": 1.5, "3 eV": 5.2, "5 eV": 7.8}, "colour_CIELAB": {"L*": 58, "a*": -8, "b*": -3, "C*": 9}, "sunlight_absorbed_by_an_opaque_piece_percent": 60, "daylight_through_a_10_nm_film_percent": 62, "width_of_hyperbolic_range_eV": 0.0, "absorption_of_a_small_sphere_in_water_um2_per_um3": {"400 to 700 nm": 8.8, "700 to 1350 nm": 20}, "mean_interband_ε2_from_800_to_2500_nm": 2.4}, "structure": {"cell": {"a": 8.701, "b": 8.779, "c": 12.355}, "sites": [["La", "8h", 0, 0.0161, 0.2503], ["La", "8i", 0.2498, 0.25, 0.0079], ["As", "4a", 0, 0, 0], ["As", "4c", 0.25, 0.25, 0.25], ["Te", "4d", 0.25, 0.25, 0.75], ["S", "4b", 0, 0, 0.5]], "relaxed_in": "r²SCAN+rVV10", "starting_structure": "a calculated one from the Alexandria database"}, "ground_state": {"method": "r²SCAN+rVV10", "program": "dft", "energy_above_hull_meV_per_atom": 33, "magnetic_order": "none"}, "notes_on_the_results": {"notes": ["The free electrons' plasma energy is 3.50 eV (3.6 along a, 3.4 along b and 3.5 along c). With the transitions between bands, the lowest plasmon lies at 1.43 eV, where the mean ε₁ rises through zero and ε₂, with the free electrons' part, is 1.0. By axis, the lowest plasmons are: 1.44 eV along a, 1.42 eV along b and 1.43 eV along c.", "Up to 8 eV, the mean ε₂ of the transitions between bands has a local peak of 9.0 at 6.6 eV. It is already over 1 at 0.3 eV, the lowest energy that is looked at, so no onset is given. But it falls under 1 higher up. Counting only energies below 5 eV, it stays there longest from 1.16 eV, and that stretch ends at 1.85 eV. It stays under 1 from the plasmon up to 1.85 eV, which is a clear window of 0.42 eV.", "Between 0.5 and 5 eV, a small sphere of it in water absorbs with its most prominent peak at 1.24 eV, where its cross-section for each volume is 92 μm² per μm³ and ε is −3.6 + 1.2i for the polarisation that absorbs most. The sphere's plasmon needs ε₁ near −3.5 and a small ε₂.", "From 6.55 eV to 6.60 eV, ε₁ is negative for one polarisation and positive for another. But to count as hyperbolic it has to be larger in size than ε₂ in both, and no such range is 0.05 eV wide. Within that stretch it comes nearest at 6.58 eV, where ε is −0.04 + 8.7i along a, −0.30 + 9.1i along b and 0.22 + 9.0i along c."]}, "run_times": {"this_property": ["r²SCAN+rVV10 single point with independent-particle optics (16 atoms, 5×5×5 k-mesh, 321 bands, k·p interpolation between the k-points): 2.1 min on 16 vCPUs (Intel Xeon)."]}}